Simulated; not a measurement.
{"formula": "ZnCl2", "space_group": "P2_1/c", "property": "relaxed structure and formation energy", "method": {"name": "r²SCAN+rVV10", "program": "dft"}, "notes": ["A learned potential took the relaxation's first steps, and DFT finished it. No distortion of lower symmetry was looked for, except any that an order of spins or orbitals brings, so the crystal may be unstable against one.", "The hull is built from a list of measured and predicted phases of these elements, in the same method. Most of those were relaxed by a learned potential and then loosely by DFT, which in a few left the potential's cell as it was.", "A label such as Zn1 counts that element's sites, in the structure's order.", "The formation energy is relative to hcp Zn and Cl₂ molecules.", "The gap of a halide in r²SCAN+rVV10 is typically 25 to 35% too narrow, by our tests."], "structure": {"cell": {"a": 6.449, "b": 11.085, "c": 13.63, "beta": 117.97}, "sites": [["Zn", "4e", 0.142, -0.0007, 0.311], ["Zn", "4e", 0.2668, 0.6736, 0.4321], ["Zn", "4e", 0.3554, 0.6639, 0.1855], ["Cl", "4e", 0.0247, 0.6638, 0.8733], ["Cl", "4e", 0.0377, 0.1667, 0.3744], ["Cl", "4e", 0.0454, 0.5026, 0.3774], ["Cl", "4e", 0.4551, 0.6688, 0.6211], ["Cl", "4e", 0.4564, 0.1697, 0.1258], ["Cl", "4e", 0.4638, 0.0036, 0.6246]], "relaxed_in": "r²SCAN+rVV10", "before_relaxation": {"source": "a calculated one from the Materials Project", "space_group": "P2_1/c", "cell": {"a": 6.55, "b": 11.417, "c": 13.801, "beta": 117.34}, "sites": [["Zn", "4e", 0.1394, 0.0025, 0.3099], ["Zn", "4e", 0.2612, 0.6802, 0.4256], ["Zn", "4e", 0.3524, 0.6631, 0.1814], ["Cl", "4e", 0.0236, 0.662, 0.8649], ["Cl", "4e", 0.0347, 0.1594, 0.3796], ["Cl", "4e", 0.0469, 0.5127, 0.3752], ["Cl", "4e", 0.4443, 0.6764, 0.6119], ["Cl", "4e", 0.4671, 0.1748, 0.133], ["Cl", "4e", 0.4738, 0.001, 0.6286]]}}, "values": {"formation_energy_eV_per_atom": -1.421, "energy_above_hull_meV_per_atom": 0, "cohesive_energy_eV_per_atom": 2.86, "band_gap_eV": 4.6, "gap_is_direct": true, "least_direct_gap_eV": 4.6, "density_g_per_cm3": 3.16, "volume_Å3_per_atom": 23.9, "magnetic_order": "none", "dimensions_of_bonding": 3, "is_polar": false, "nearest_neighbours_Å": {"Zn–Cl": 2.27}, "neighbours": {"Zn1, Zn2 and Zn3": "4 Cl at 2.27 to 2.28 Å [ZnCl₄ tetrahedron, angles 106 to 115°]", "Cl1, Cl2, Cl3, Cl4, Cl5 and Cl6": "2 Zn at 2.27 to 2.28 Å (108 to 118° apart)"}, "shortest_distances_of_other_pairs_Å": {"Zn–Zn": 3.67}, "lowest_mixture_of_other_formulas": [{"formula": "ZnCl3", "space_group": "P6_3/m", "share_of_atoms": 0.889, "formation_energy_eV_per_atom": -0.77, "structure_is_from": "the Materials Project"}, {"formula": "Zn", "share_of_atoms": 0.111}], "energy_above_that_mixture_meV_per_atom": -737}, "measured": ["Measured on ZnCl2 (phase not stated): cohesive energy 2.73 eV per atom (heats of formation).", "Measured on ZnCl2 (phase not stated): cohesive energy 789.14 kJ/mol (atomisation enthalpy at 298 K).", "Measured: density 2.98 g/cm³ (γ, calculated from lattice parameters).", "Measured on ZnCl2 (Pna21): formation enthalpy -415.1 kJ/mol, or -1.434 eV per atom (at 298 K).", "Measured on ZnCl2 (phase not stated): formation enthalpy -414.2 kJ/mol (298 K).", "Measured on ZnCl2 (tetragonal): formation enthalpy -415.1 kJ/mol (298 K).", "Measured: volume 25.10 Å³/atom (diffraction).", "Measured: volume 25.33 Å³/atom (diffraction)."], "notes_on_the_results": {"notes": ["Through its 4 Cl, each Zn shares corners with 4 Zn (Zn–Cl–Zn 108 to 118°).", "Another structure of this formula, a measured one (COD 8103829) in space group P4_2/nmc, lies 3 meV per atom below the crystal, which counts as a tie, and has nearly the same volume.", "The relaxed crystal is itself among the listed phases, one from the Materials Project, and the Materials Project or the COD lists a sample in its space group.", "No moments survive from a start with parallel spins.", "The band gap is direct, at Γ."], "on_the_method": {"known_error": "On compounds with a large volume per atom in our tests, it missed measured formation enthalpies by 0.06 eV per atom and volumes by 1.7% on average. Its competing phases and elements may have used any of our builds. Put on one zero, their energies agreed within 0.13 meV per atom in nine of ten, but about one magnetic run in fifty ended in another state."}}, "run_times": {"relaxation_and_ground_state": ["The learned potential PET-MAD, first guess at the structure, which DFT may not use (36 atoms): 13 s on 4 vCPUs (AMD EPYC).", "r²SCAN+rVV10 single point, 2 runs (36 atoms): 18 s (12 k-points, spin-polarised) and 29 s (54 k-points) on 16 vCPUs (Intel Xeon).", "r²SCAN+rVV10 relaxation (36 atoms, 12 k-points, 5 steps): 21 s on 16 vCPUs (Intel Xeon).", "r²SCAN+rVV10 single point with band energies, 2 runs (36 atoms, 12 k-points): 17 s (bands at 5 k-points) and 47 s (bands at 46 k-points) on 16 vCPUs (Intel Xeon).", "Together these used 36 vCPU-minutes."]}}